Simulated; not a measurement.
{"formula": "Ba3Mn2PtO9", "space_group": "R-3m", "property": "electric field gradients and quadrupole couplings", "method": {"name": "r²SCAN+U (U = 1.7 eV on Mn)", "program": "dft", "known_error": "In our tests on 74 crystals, none a known magnet or with a U, 83 quadrupole couplings lay typically 10% from the measured ones, but small ones can be far off, and in four salts with nearly degenerate d orbitals Fe's Mössbauer splittings were mostly 1.6 to 3 times too large."}, "notes": ["The gradients are for atoms at rest. Vzz is the tensor's principal value of largest size. A coupling is the size of eQVzz/h, for the isotope's tabulated quadrupole moment Q (Stone, IAEA, INDC(NDS)-0833, 2021). A site's number counts its element's sites in the structure's order.", "Spin–orbit coupling is left out, which can move the gradients at and beside Pt. In our tests it moved some heavy elements' by next to nothing, and Bi's in Bi₂Se₃ by over half.", "The gradients are those of the magnetic state, whose order, uneven filling of the orbitals or slight distortion can give a site a gradient or an asymmetry that the structure's symmetry forbids. Where it makes a site's atoms differ, the largest is given. An NQR line leaves out the hyperfine field of that order, which would split it.", "The remaining notes are on the crystal's structure and ground state.", "In our tests on oxides, the gap in r²SCAN with a U missed measured ones by 0.5 eV on average, and was about as often too wide as too narrow.", "With spin–orbit coupling a gap in r²SCAN+U is usually too narrow, so it needn't be nearer the real one than the gap without.", "r²SCAN+U can choose the wrong magnetic order, or give one to a crystal that really has none."], "structure": {"cell": {"a": 5.663, "c": 21.804}, "sites": [["Ba", "3a", 0, 0, 0], ["Ba", "6c", 0, 0, 0.2228], ["Mn", "6c", 0, 0, 0.3793], ["Pt", "3b", 0, 0, 0.5], ["O", "9e", 0.5, 0, 0], ["O", "18h", 0.1495, 0.8505, 0.5633]], "relaxed_in": "r²SCAN+U (U = 1.7 eV on Mn)", "starting_structure": "a guess, made by putting other elements into another crystal's structure, and relaxing or resizing it with learned potentials"}, "values": {"sites": {"Ba1": {"Vzz_1e21_V_per_m2": 8.71, "asymmetry": 0.0, "isotope": "137Ba", "quadrupole_coupling_size_MHz": 49.7, "highest_NQR_line_MHz": 24.9}, "Ba2": {"Vzz_1e21_V_per_m2": 9.7, "asymmetry": 0.0, "isotope": "137Ba", "quadrupole_coupling_size_MHz": 55.3, "highest_NQR_line_MHz": 27.7}, "Mn": {"Vzz_1e21_V_per_m2": 0.62, "asymmetry": 0.0, "Vzz_axis": "along c", "isotope": "55Mn", "quadrupole_coupling_size_MHz": 4.96, "highest_NQR_line_MHz": 1.49}, "Pt": {"Vzz_1e21_V_per_m2": null}, "O1": {"Vzz_1e21_V_per_m2": 10.3, "asymmetry": 0.02, "isotope": "17O", "quadrupole_coupling_size_MHz": 6.37, "highest_NQR_line_MHz": 1.91}, "O2": {"Vzz_1e21_V_per_m2": -11.5, "asymmetry": 0.56, "isotope": "17O", "quadrupole_coupling_size_MHz": 7.11, "highest_NQR_line_MHz": 2.02}}}, "ground_state": {"method": "r²SCAN+U", "program": "dft", "energy_above_hull_meV_per_atom": 7, "magnetic_order": "antiferromagnetic"}, "notes_on_the_results": {"notes": ["In 10²¹ V/m², Vzz comes out as −2.15 (asymmetry 0.00) at Pt. That isn't given as a value, since it's what is left of large parts that cancel, on which our codes have disagreed.", "By Löwdin's projections, Mn's d orbitals hold 5.01 electrons, and dxy + dx²−y² − (dxz + dyz)/2 − dz² is 0.00, with z along the axis of Vzz. These counts move charge from anions to cations, so they compare only between sites with like neighbours, and to about 0.03 electron. A positive imbalance makes Vzz more positive, but uneven p orbitals, which aren't counted, often outweigh it."]}, "run_times": {"this_property": ["r²SCAN+U single point with electric field gradients (15 atoms, 196 k-points, spin-polarised): 69 s on 4 vCPUs (AMD EPYC).", "r²SCAN+U single point (15 atoms, 196 k-points, spin-polarised): 75 s on 4 vCPUs (AMD EPYC).", "Together these used 9.6 vCPU-minutes."]}}